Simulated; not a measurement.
{"film": "amorphous In–Zn oxide (In:Zn = 1:3)", "defect": "an added O₂ molecule", "series": "O₂ molecules in amorphous In–Zn oxide (In:Zn = 1:3), from site to site", "method": "Plane-wave PAW DFT in our DFT code, at the one k-point (¼, ¼, ¼) and at the film's own fixed lattice. r²SCAN found the structures, with the middle of a smooth cutoff at 330 eV in the searches and then at 540 eV. HSE06, DD-PBE0 and HISS are single points at those structures, at 510 eV. DD-PBE0 has 1/ε∞ = 0.252 of exact exchange, by the film's calculated ε∞, and HISS is a double range-separated hybrid. An even number of electrons was relaxed without spin, and then tested for a lower magnetic state in r²SCAN, but not in the hybrids. \"HSE06, relaxed\" is no single point, but has each structure converged again in HSE06. At each charge DFT relaxed starting structures about the site. Where a first round of those gave a form of the wanted sort, with an even number of electrons, a learned potential proposed more. The lowest form of that sort was taken, which needn't be the lowest in the cell. Where hops were searched, it then settled, step by step, into any lower minimum that it reaches with its charge kept, either over less than 0.2 eV or, if that minimum is no hop away, by a way no higher than its lowest hop. The film wasn't annealed about it. The two added O stay bonded: as a molecule at 0, a superoxide at −1 and a peroxide at −2. Unlike other even forms, the molecule was relaxed with spin, as a triplet, and has to keep at least 1.4 of its spin of 2 on its own atoms. Two separate added O may lie lower, and so may the charge −4, as two oxide ions. The first starts lay within about 3.5 Å of the chosen O, and were followed wherever they relaxed to. No dispersion correction was added, which would lower a molecule's energy in the film. Its turning and rattling are treated as harmonic vibrations, which is crude in a wide void. A formation energy has the Fermi level at the same method's conduction edge, counts O from ½O₂ at rest, and has Kumagai and Oba's correction for a charge's images. A level (q/q′) is the Fermi level at which those charges' lowest forms tie. Unless they say otherwise, levels are counted from the same method's conduction edge in the perfect cell, with its atoms at rest, so a positive one is in the band. The valence edge is that cell's highest filled level, and a level under it means that the holes would rather be in the band. Two charges' forms may lie at different places, and what is calculated from both then includes the energy of that move. The edges are from a 2×2×2 mesh through Γ. Electrons that spread over more than a quarter of the atoms are the band's, and give no value. Atoms' charges and spins, lengths and harmonic wavenumbers are r²SCAN's, the last with all but the defect's own atoms held. A free energy adds the ideal gases, those atoms' modes and an O₂'s spin states, less the chosen O's three modes for each O of the film that those atoms include or replace, and no other change in the film's vibrations or edges. To see whether the glass itself had relaxed, each of r²SCAN's forms was undone and relaxed, which can miss a gain. A form one hop away wasn't, and may include one. It's the end of a hop that was recorded, and others may end lower. In, Ga and Zn count as bonded to O, F or N within 2.65, 2.35 and 2.5 Å, and to Cl within 0.35 more. Two anions are bonded within 2.1 Å, or 2.3 with Cl. A metal's count of O leaves out an added O₂. Its bond to O is broken or made if it passes that length by 0.15 Å on both sides. Coordinates are in Å from the middle of the defect's anions, or from the O that has most of a lone hole, as are a form's distances to the chosen site and to other forms. The film's change leaves out any atom that is added or taken out, with its bonds.", "film's_making": "The film is modelled by 7 cubic, periodic and stoichiometric cells of 153 atoms, with no surface and no hydrogen of their own. A learned potential cooled each from a melt, at 30 K/ps from 1,900 to 700 K, at no pressure. Most compositions were cooled more slowly, but those like this one then tend to crystallise. 3 more of this film's cells were dropped for beginning to crystallise. r²SCAN relaxed the cells to zero pressure, though a cube keeps a shear stress of about 1 GPa, and aged them: it put a vacancy (neutral, and +2) or a proton at each O, or a hydride beside each metal atom, relaxed, undid that and relaxed again, and kept any form that was over 0.04 eV lower with no O–O or metal–metal bond. A wider search can still find lower ones. A sputtered or ALD film isn't made so, and its structure may differ.", "known_errors": "At 30 sites of ten such defects in three compositions, r²SCAN's search was repeated with up to twice the starts and other random shakes. Of their 55 forms, 51 kept their energy within 0.05 eV. The other four differed by 0.3 to 0.5 eV (20 to 35% of r²SCAN's mean gap), two each way, so a search can miss a lower form. In cells four times as large, relaxed again in r²SCAN at the lower cutoff and with no new search, 55 formation energies moved by 0.13 eV, and 39 levels by 0.12 (root mean squares; both about 9% of that gap). Those of charged added O, of two holes and of two trapped electrons moved by up to 0.5. At the same structures, 16 r²SCAN levels differed in VASP by 0.04 eV, and 47 formation energies by 0.08 (root mean squares; 3 and 6% of that gap). From each method's conduction edge, 27 two-electron levels of added O, and of N, F or Cl in an O's place, lay on average 0.60 eV higher in r²SCAN than in the RPA with G₀W₀'s edge, and 0.42 higher in HSE06 (20 and 14% of G₀W₀'s gap). DD-PBE0's and HISS's differed from the RPA's by 2 and 4% of it (root mean squares).", "lab_check": "No energy or level of this defect in an amorphous film was compared with a measurement, so those and their trends with composition are unchecked. We found no sound measured energy of a peroxide of In, Ga or Zn. In crystals, the enthalpies of making Li₂O₂, SrO₂ and BaO₂ from their metals' oxides and O₂ were compared with measured ones, at 298 K and with r²SCAN's harmonic modes. HSE06's were too high by 0.29 eV for each added O (a root mean square; 49% of their size), which misses our bar of 0.2 eV, DD-PBE0's by 49%, HISS's by 41% and r²SCAN's by 27%. HSE06's changes between metals were off by 17% of the measured changes, within our bar of 50%. HSE06's gap of amorphous InGaZnO₄ is 21% under measured ones, and DD-PBE0's and HISS's are 8 to 9% over.", "cell": {"atoms": "In18 Zn54 O81", "side_Å": 12.46, "film's_density_g/cm³": 6.03}, "site": "cell 6, site 120, an O that was chosen beside its cell's widest void", "cell's_gap_eV": {"r²SCAN": 0.94, "HSE06": 2.08, "DD-PBE0": 2.78, "HISS": 2.96, "HSE06, relaxed": 2.11}, "calculated_static_permittivity_in_the_correction": 13.3, "charges": [{"charge": "0", "starting_structures": "27, of which 7 shared their charge with a band, or had another spin on the molecule", "it_is": "a triplet O₂ molecule", "bonds": ["O–O at 1.217 Å"], "its_anions": [{"atom": "O", "its_metals_(and_how_many_O_each_has)": "none", "Bader_charge_e": -0.11, "spin": 0.84}, {"atom": "O", "its_metals_(and_how_many_O_each_has)": "none", "Bader_charge_e": -0.09, "spin": 0.88}], "from_the_chosen_site_Å": 2.31, "film's_change": {"furthest_move": "O by 0.24 Å"}, "atoms_within_3.5_Å_xyz": "O -0.25 0.19 -0.52; O 0.25 -0.19 0.52; O 1.53 -1.26 -1.60; O -2.04 -0.95 1.21; O -0.93 2.11 1.37; O 2.29 1.43 0.12; Zn 2.14 0.60 -1.64; Zn 0.82 2.67 0.54; Zn -2.45 -1.10 -0.97; Zn -1.50 0.60 2.35; Zn 2.25 -1.74 0.31; Zn -0.87 -2.31 1.85; O -2.85 0.89 -1.06; Zn 0.31 -0.76 -3.08; Zn -1.99 2.48 -0.25; O 0.81 -3.06 0.82; O -0.28 3.19 -1.00; O 2.62 -0.93 2.10; O -1.64 -0.78 -2.98", "its_own_atoms'_wavenumbers_cm⁻¹": [1467, 254, 246, 190, 156, 107], "formation_energy_eV": {"r²SCAN": 0.84, "HSE06": 1.39, "DD-PBE0": 1.37, "HISS": 1.31, "HSE06, relaxed": 1.36}, "to_add_for_a_free_energy_eV": {"against": "0.2 bar of O₂", "100 °C": 0.66, "250 °C": 0.9}}, {"charge": "−1", "starting_structures": "14, of which 3 shared their charge with a band, or had another spin on the molecule", "it_is": "a superoxide ion", "bonds": ["O–O at 1.332 Å"], "its_anions": [{"atom": "O", "its_metals_(and_how_many_O_each_has)": "Zn at 2.13 Å (4 O)", "Bader_charge_e": -0.39, "spin": 0.48}, {"atom": "O", "its_metals_(and_how_many_O_each_has)": "Zn at 2.19 Å (4 O), Zn at 2.43 Å (4 O)", "Bader_charge_e": -0.45, "spin": 0.39}], "from_the_chosen_site_Å": 2.28, "film's_change": {"furthest_move": "O by 0.32 Å"}, "atoms_within_3.5_Å_xyz": "O -0.29 0.25 -0.55; O 0.29 -0.25 0.55; Zn -2.12 -0.74 -0.97; Zn 2.04 -1.51 0.16; O 1.39 -1.13 -1.82; O -2.24 -0.79 1.09; Zn 1.93 0.76 -1.72; O 2.21 1.67 -0.04; Zn -0.90 -2.07 1.63; Zn -1.59 0.74 2.17; O -1.09 2.30 1.22; Zn 0.66 2.77 0.38; O 0.74 -2.99 0.66; O 2.56 -0.77 1.98; Zn 0.21 -0.57 -3.27; O -2.99 1.08 -1.22; Zn -2.14 2.67 -0.40; Zn 2.64 1.27 1.87", "its_own_atoms'_wavenumbers_cm⁻¹": [1136, 391, 288, 254, 203, 176], "highest_filled_Kohn–Sham_level,_where_it's_over_the_valence_edge_and_lies_at_the_defect,_from_the_conduction_edge_eV": {"r²SCAN": -0.11, "HSE06": -1.36, "DD-PBE0": -2.08, "HISS": -2.39, "HSE06, relaxed": -1.19}, "formation_energy_eV": {"r²SCAN": 0.82, "HSE06": 1.09, "DD-PBE0": 0.76, "HISS": 0.57, "HSE06, relaxed": 1.06}, "of_which_the_images'_correction_in_r²SCAN_eV": 0.11, "to_add_for_a_free_energy_eV": {"against": "0.2 bar of O₂", "100 °C": 0.71}}, {"charge": "−2", "starting_structures": "40", "it_is": "a peroxide ion", "bonds": ["O–O at 1.483 Å"], "its_anions": [{"atom": "O", "its_metals_(and_how_many_O_each_has)": "Zn at 1.97 Å (4 O), Zn at 2.08 Å (4 O)", "Bader_charge_e": -0.69}, {"atom": "O", "its_metals_(and_how_many_O_each_has)": "Zn at 1.92 Å (3 O), Zn at 2.25 Å (4 O), Zn at 2.41 Å (4 O), Zn at 2.43 Å (4 O)", "Bader_charge_e": -0.73}], "from_the_chosen_site_Å": 3.24, "film's_change": {"furthest_move": "O by 1.32 Å", "move_over_0.5_Å": "3 O and 1 Zn", "bonds_broken": "2 Zn–O", "bonds_made": "2 In–O and 3 Zn–O"}, "its_own_atoms'_wavenumbers_cm⁻¹": [841, 466, 429, 325, 250, 231], "highest_filled_Kohn–Sham_level,_where_it's_over_the_valence_edge_and_lies_at_the_defect,_from_the_conduction_edge_eV": {"r²SCAN": -0.21, "HSE06": -1.37, "DD-PBE0": -2.08, "HISS": -2.26, "HSE06, relaxed": -1.32}, "formation_energy_eV": {"r²SCAN": 0.65, "HSE06": 0.72, "DD-PBE0": 0.09, "HISS": -0.21, "HSE06, relaxed": 0.66}, "of_which_the_images'_correction_in_r²SCAN_eV": 0.36, "to_add_for_a_free_energy_eV": {"against": "0.2 bar of O₂", "100 °C": 0.76}}], "between_the_charges'_forms_in_r²SCAN_Å": {"0 and −1": 0.3, "0 and −2": 1.6, "−1 and −2": 1.4}, "levels_from_the_conduction_edge_eV": {"(0/−2)": {"r²SCAN": -0.1, "HSE06": -0.33, "DD-PBE0": -0.64, "HISS": -0.76, "HSE06, relaxed": -0.35}, "(0/−1)": {"r²SCAN": -0.02, "HSE06": -0.29, "DD-PBE0": -0.61, "HISS": -0.74, "HSE06, relaxed": -0.3}, "(−1/−2)": {"r²SCAN": -0.17, "HSE06": -0.37, "DD-PBE0": -0.67, "HISS": -0.77, "HSE06, relaxed": -0.4}}, "correlation_energy_U,_the_second_electron's_level_less_the_first's_eV": {"r²SCAN": -0.16, "HSE06": -0.07, "DD-PBE0": -0.07, "HISS": -0.03, "HSE06, relaxed": -0.09}, "stablest_of_these_charges_at_the_conduction_edge,_before_any_hop": {"r²SCAN": "−2", "HSE06": "−2", "DD-PBE0": "−2", "HISS": "−2", "HSE06, relaxed": "−2"}, "those_methods_agree_on_it": true, "repeats": [{"method": "r²SCAN in VASP 6.6.1, with its usual PAW potentials (In_d, Ga_d, Zn and O), at 600 eV and at the same k-point and structures. Where a filled level lies within 0.5 eV of the conduction edge, the lower of a singlet and a triplet is taken. A charged cell's PBEsol start warns of BRMIX, as it begins from neutral atoms. The gases, the alignment, the gap and the edge are VASP's own, the last two from a run at Γ alone.", "cell's_gap_eV": 0.91, "formation_energy_by_charge_eV": {"−2": 0.53}}], "notes": ["At charge −1, in r²SCAN, the highest filled level lies over the conduction edge or within 0.3 eV of it, so in a larger cell the band may take its electrons.", "At charge −2, in r²SCAN, the highest filled level lies over the conduction edge or within 0.3 eV of it, so in a larger cell the band may take its electrons."], "note_on_the_runs": "A run of rough relaxations has up to four, with the time of all and the steps of the longest.", "run_times": ["rough r²SCAN relaxations of a search, in our DFT code, 8 runs (153 to 155 atoms): 47 to 1,381 s each on 8 vCPUs (AMD EPYC, AMD EPYC 9755).", "rough r²SCAN relaxations of a search, in our DFT code, 28 runs (153 to 155 atoms): 70 to 2,138 s each on 4 vCPUs (AMD EPYC, Intel Xeon).", "relaxations with a learned potential, and not DFT, 2 runs (155 atoms): 6 to 7 s each on one shared H100.", "r²SCAN relaxation and single point, in our DFT code (155 atoms): 1,211 s on 16 vCPUs (Intel Xeon).", "single points in HSE06, DD-PBE0, HISS, with the search for lower states, in our DFT code, 3 runs (155 atoms): 56 to 223 s each on one H100.", "HSE06 relaxation and single point, in our DFT code, 3 runs (155 atoms): 20 to 99 s each on one H100.", "r²SCAN force constants by finite differences, in our DFT code, 4 runs (153 to 155 atoms): 250 to 1,172 s each on 8 vCPUs (AMD EPYC, AMD EPYC 9755).", "r²SCAN relaxation and single point, in our DFT code, 3 runs (153 to 155 atoms): 146 to 444 s each on 8 vCPUs (AMD EPYC).", "the molecule O₂ in each method, in our DFT code (2 atoms): 72 s on one H200.", "single points in HSE06, DD-PBE0, HISS, with the search for lower states, in our DFT code (153 atoms): 36 s on one H200.", "HSE06 relaxation and single point, in our DFT code (153 atoms): 17 s on one H200.", "single points in r²SCAN, HSE06, DD-PBE0, HISS, with the search for lower states, in our DFT code (153 atoms): 91 s on one H200.", "single points in HSE06, with the search for lower states, in our DFT code (153 atoms): 29 s on one H200."]}